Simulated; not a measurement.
{"material": "amorphous Si₈₄B₁₆ oxynitride with 74% N", "nominal_atomic_percent": {"B": 6.66, "N": 43.19, "O": 15.17, "Si": 34.98}, "how_its_cells_were_made": "The learned potential PET-MAD-S 1.6 cooled 6 melts of about 102 atoms (starting temperature 4000 to 4300 K) at 110 to 120 K/ps, with its pressure corrected to DFT's, to 45% of their starting temperature, and then to 300 K in a few ps. VASP, in r²SCAN+rVV10 without spin, then relaxed each glass's atoms and volume at 0 K. Springs kept the hot anions from pairing. So fast a quench leaves more disorder than a real glass has, and the composition may really crystallise or unmix.", "cell": "Number 3 of 6. One cell's values scatter about the glass's.", "atoms_in_the_cell": {"B": 6, "N": 44, "O": 15, "Si": 36}, "structure": {"method": "A learned potential's quench, last relaxed in r²SCAN+rVV10 by our DFT code.", "cubic_cell_side_angstrom": 10.302, "positions_angstrom": {"B": [[6.9, 8.86, 1.8], [1.32, 0.0, 5.32], [6.58, 0.37, 6.07], [9.43, 1.09, 1.76], [8.15, 0.86, 10.02], [8.53, 0.9, 7.92]], "N": [[8.64, 9.77, 9.95], [5.19, 4.26, 2.63], [3.12, 9.44, 2.1], [8.42, 9.81, 7.4], [3.2, 4.54, 7.93], [2.14, 0.52, 4.23], [0.55, 8.21, 0.57], [0.2, 3.87, 1.67], [10.24, 0.39, 5.36], [7.51, 10.2, 5.02], [10.21, 5.45, 4.37], [6.52, 1.82, 6.35], [0.93, 2.88, 4.23], [1.93, 9.59, 6.5], [9.65, 7.99, 5.66], [5.09, 3.18, 8.32], [8.74, 7.23, 8.49], [8.7, 1.76, 0.68], [9.46, 1.86, 7.75], [8.7, 5.58, 6.58], [2.83, 1.57, 8.3], [7.71, 4.01, 1.7], [0.47, 4.13, 7.06], [2.05, 7.37, 4.78], [3.4, 2.21, 3.05], [4.46, 6.15, 9.73], [8.9, 4.28, 9.42], [7.31, 1.24, 8.91], [0.87, 2.95, 9.62], [7.1, 6.22, 0.15], [3.05, 4.13, 0.83], [6.45, 5.44, 7.95], [1.16, 0.05, 9.23], [8.99, 1.15, 3.1], [6.37, 10.06, 2.39], [5.68, 8.11, 1.36], [4.45, 6.26, 4.29], [0.48, 7.94, 2.95], [6.45, 4.54, 5.2], [6.59, 2.18, 3.65], [1.21, 6.79, 7.26], [6.19, 8.35, 8.86], [4.08, 7.76, 6.64], [8.8, 3.05, 5.16]], "O": [[5.64, 9.92, 6.75], [0.19, 0.33, 1.39], [4.89, 8.8, 4.11], [2.9, 7.0, 1.48], [9.19, 6.18, 1.69], [5.33, 2.38, 1.14], [8.22, 8.51, 1.93], [6.9, 6.2, 3.05], [2.17, 5.07, 3.14], [2.43, 1.42, 0.94], [3.65, 9.37, 8.58], [6.49, 7.17, 5.73], [1.52, 5.62, 10.07], [2.48, 4.95, 5.62], [3.36, 2.5, 5.91]], "Si": [[9.66, 4.45, 5.72], [0.05, 9.7, 10.29], [5.76, 7.25, 10.19], [4.99, 7.59, 5.19], [1.37, 4.11, 0.44], [4.94, 8.82, 7.75], [5.73, 5.29, 3.79], [7.0, 5.72, 6.34], [0.7, 4.33, 3.28], [2.53, 2.19, 4.52], [7.35, 0.66, 3.49], [4.05, 3.24, 1.86], [9.0, 3.48, 0.72], [4.83, 4.93, 8.49], [9.64, 7.72, 1.72], [1.83, 1.56, 9.73], [10.01, 3.27, 8.37], [2.33, 7.91, 6.38], [6.38, 3.09, 2.2], [2.36, 10.24, 8.01], [3.06, 5.81, 0.36], [4.82, 9.11, 2.49], [9.72, 6.96, 7.09], [7.63, 5.71, 1.69], [8.98, 9.6, 5.79], [2.61, 0.75, 2.51], [3.54, 2.88, 7.51], [0.34, 7.18, 4.45], [7.93, 8.76, 8.68], [7.9, 5.69, 9.01], [1.83, 5.16, 7.1], [1.85, 8.21, 1.82], [7.07, 2.94, 5.1], [2.82, 5.91, 4.38], [6.35, 2.17, 8.0], [9.84, 1.83, 4.47]]}}, "density": {"method": "The volume that VASP's r²SCAN+rVV10 gave after the learned potential's quench.", "known_error": "It was 4% from the measured density (root mean square) in 45 oxide glasses and dense films.", "g_per_cm3": 2.93}, "thermal_conductivity": {"method": "Calculated by the harmonic theory of Allen and Feldman, in r²SCAN+rVV10 without spin, by our plane-wave PAW DFT code. That relaxed the cell's atoms again at its volume, to 0.003 eV/Å, and found its force constants by perturbation theory, at 500 eV and Γ. They were interpolated to 4×4×4 wavevectors, with the long-ranged forces of the Born charges. A mode's diffusivity sums its couplings to the others by the heat flux, and we gave that sum's delta function a Gaussian's standard deviation of 1.9 meV, which is four spacings of the lower half of the modes. The modes have Bose–Einstein statistics, and the structure is frozen at every temperature. Anharmonicity, the long free paths of sound waves, any electrons' heat and a film's interfaces are left out.", "known_error": "It usually reads low, and it failed its check on films. For about 55 bulk oxide glasses at room temperature, it gave a median 0.8 of the measured value, and 0.65 to 1.1 for eight in ten. About a quarter of those were measured as diffusivities, which we multiplied by our own heat capacities. For 19 oxide and nitride films the median was 0.8 too, but that range was 0.5 to 1.6, and it predicted the changes between one laboratory's films no better than assuming none. In–Zn and In–Ga–Zn oxides read 0.45 to 0.75, and no oxide of Hf or Zr could be checked. Other temperatures are nearly unchecked, and the cold values can be much lower still, as Si₃N₄'s was at 100 K.", "cautions": ["Some of these results are doubtful; see the notes after them."], "at_300_k_w_per_m_k": 1.38, "along_x_y_and_z_at_300_k_w_per_m_k": [1.47, 1.35, 1.32], "by_temperature_w_per_m_k": {"100 K": 0.494, "150 K": 0.81, "200 K": 1.06, "250 K": 1.24, "300 K": 1.38, "400 K": 1.57, "500 K": 1.69, "600 K": 1.76}, "notes_on_the_results": {"cautions": ["In this cell, halving or doubling the Gaussian changes the value at 100 K by 18%."]}}, "dielectric_response": {"method": "Perturbation theory in r²SCAN+rVV10 by our DFT code, on a shifted 2×2×2 mesh, with the ions' part from the harmonic modes at Γ. One soft mode can dominate that part in a cell.", "known_error": "These weren't themselves checked against measurements. In 356 oxide cells both constants were a median 2% above those of a method in VASP, whose static constant erred by about 25% against measured oxides. That one was 1.6 to 1.8 times too high for five of nine films with much La or Zr, and only 0.4 to 0.6 of the four highest measured constants, those of Nb₂O₅, SrTa₂O₆, LaLuO₃ and a bismuth borate.", "electronic_dielectric_constant": 3.7, "static_dielectric_constant": 7.13, "mean_born_charges_e": {"B": 2.16, "N": -2.33, "O": -1.96, "Si": 3.3}}, "run_times": ["r²SCAN+rVV10 relaxation, perturbation theory with a field and Allen–Feldman sums in our DFT code (101 atoms): 327 s on 16 vCPUs (AMD EPYC)."]}